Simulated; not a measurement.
{"formula": "V3SBr4Cl3", "space_group": "Cm", "property": "band gap", "method": {"name": "HSE06, without phonons or spin–orbit coupling", "program": "dft", "known_error": "In our tests on 44 magnetic insulators of 3d metals, HSE06 missed the measured gap, mostly an edge of absorption, by 0.7 eV on average, and was usually too wide."}, "notes": ["Whether the gap is direct is judged in the zone of the magnetic cell, which is twice as large as the crystal's primitive cell and folds its bands.", "HSE06 can hold up moments and open a false gap in a compound that is really a metal, as many with one d electron or a mixed valence are.", "The remaining notes are on the crystal's structure and ground state.", "r²SCAN+U+rVV10 can choose the wrong magnetic order, or give one to a crystal that really has none.", "With a U, an order of the d orbitals can distort a crystal far more than it really does."], "values": {"band_gap_eV": 2.38, "gap_type": "direct", "least_direct_gap_eV": 2.38, "sizes_of_the_largest_moments_within_atomic_spheres_μB": {"V": 1.74}}, "structure": {"cell": {"a": 12.532, "b": 7.119, "c": 5.939, "beta": 90.53}, "sites": [["V", "2a", 0, 0, 0], ["V", "4b", 0.2366, 0.232, 0.9937], ["S", "2a", 0.1586, 0, 0.7663], ["Br", "2a", 0.6571, 0, 0.7635], ["Br", "2a", 0.8243, 0, 0.2477], ["Br", "4b", 0.4086, 0.2507, 0.766], ["Cl", "2a", 0.3149, 0, 0.2341], ["Cl", "4b", 0.0792, 0.2359, 0.2282]], "relaxed_in": "r²SCAN+U+rVV10 (U = 1 eV on V)", "starting_structure": "a calculated one, made by putting other elements into a structure from the Materials Project or the Crystallography Open Database and relaxing it with the learned potential PET-OMat"}, "ground_state": {"method": "r²SCAN+U+rVV10", "program": "dft", "energy_above_hull_meV_per_atom": 34, "band_gap_eV": 1.15, "magnetic_order": "antiferromagnetic"}, "notes_on_the_results": {"notes": ["The remaining notes are on the crystal's structure and ground state.", "The crystal's relaxation began in space group P3m1 with 11 atoms in the primitive cell, and didn't keep that symmetry."]}, "run_times": {"this_property": ["HSE06 single point with band energies (22 atoms, 18 k-points, bands at 7 k-points, spin-polarised): 81 s on 32 vCPUs (AMD EPYC)."]}}